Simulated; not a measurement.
{"formula": "BAs", "space_group": "F-43m", "property": "the electronic and static permittivities, Born charges and optical vibrations at Γ", "method": {"name": "the dielectric response, starting from the crystal as relaxed in PBEsol", "program": "our DFT code", "run_in": "PBEsol", "as_run": ["Our DFT code calculated the response to a field and the vibrations at Γ by perturbation theory in PBEsol, for the relaxed crystal. The k-mesh may be coarse for the vibrations. It wasn't refined further, since a small error in their forces would change the static permittivity by under 4%."], "by_quantity": ["birefringence: PBEsol, of the electrons alone, at long wavelengths; in size", "refractive index: PBEsol, of the electrons alone, at long wavelengths"], "in_general": "Perturbation theory gives the electronic permittivity and, except in most magnets, the Born charges. Where it can't take the ground state's functional, another stands in. Harmonic vibrations give the ions' part. Against measurements, r²SCAN's electronic permittivity was typically 5% off (HSE06's 2%), at worst 31% high or 66% low, and the top frequency 3%. Across 120 crystals, r²SCAN's static permittivity was typically 4% off below 20, and 21% above. Our DFT code gives the electrons' response and force constants. A repeat uses VASP. Our own scripts take slopes where runs give only forces or Berry phases, impose symmetry and sum rules, find the modes, and apply Gonze and Lee's formulas."}, "caution": "Some of these results are doubtful; see the notes after them.", "values": {"electronic_permittivity": 9.87, "static_permittivity": 10.0, "refractive_index": 3.141, "birefringence": 0, "lowest_optical_vibration_at_Γ_in_cm⁻¹": 691, "highest_vibration_at_Γ_without_the_longitudinal_shift_in_cm⁻¹": 691, "highest_vibration_at_Γ_with_the_longitudinal_shift_in_cm⁻¹": 695}, "structure": {"cell": {"a": 4.768}, "sites": [["B", "4a", 0, 0, 0], ["As", "4c", 0.25, 0.25, 0.25]], "relaxed_in": "PBEsol", "starting_structure": "a measured one from the Crystallography Open Database"}, "notes_on_the_results": {"notes": ["Our DFT code calculated the response to a field and the vibrations at Γ by perturbation theory in PBEsol, for the relaxed crystal. The k-mesh may be coarse for the vibrations. It wasn't refined further, since a small error in their forces would change the static permittivity by under 4%.", "Electronic permittivity ε∞, with the ions held: 9.87. Well below the gap and above the vibrations, the mean gives a refractive index of 3.141.", "Born charges in e, as means over directions: B −0.49, As +0.49.", "Static permittivity, with the ions free and the cell held: 9.97. The ions' part comes from the vibration at 691 cm⁻¹, whose kinetic energy is 87% B and 13% As.", "Optical vibrations at Γ, without the longitudinal shift, in cm⁻¹: 691* (×3). Those marked * are infrared-active. With the field that a long polar wave brings, the highest frequency in any direction is 695 cm⁻¹."]}, "run_times": {"this_calculation": ["Our DFT code, PBEsol DFPT Γ-point phonons, permittivity and Born charges with their ground state (2 atoms, 7×7×7 k-mesh, 8×8×8 k-mesh for the field's response in a reduced basis): 8 s on 4 vCPUs (Intel Xeon)."]}}